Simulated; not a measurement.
{"formula": "AgCuHgGeSe4", "space_group": "I-4", "property": "shifts of the vibrations at Γ with pressure", "method": {"name": "harmonic modes at Γ, from force constants by displacements in r²SCAN+rVV10, in cells with 2% less and more volume, with the shape and atoms relaxed", "program": "The DFT code, with our own scripts for the modes and their slopes", "known_error": "In our only test on a metal, Sb, the slope was nearly twice the measured one, while in 14 insulators without moments, half of 62 measured slopes, all under 10 cm⁻¹ per GPa, were met within 0.4."}, "notes": ["A Grüneisen parameter is −d ln ν/d ln V, and a slope is that times the frequency over the bulk modulus, both at zero pressure and 0 K.", "Under 50 cm⁻¹ neither a Grüneisen parameter nor a slope counts as a value, since a small error in the forces can change them much.", "In our tests, two codes' Grüneisen parameters differed by up to 0.15 for lines above 170 cm⁻¹, and mostly by up to 0.4 for those from 90 to 150, and none under 90 was compared. For a line near 90 cm⁻¹ that pressure softens fast, they were −5.9 and −4.4.", "In our tests on 20 non-magnetic metals in r²SCAN, 1.5 times the k-points along each axis changed the highest line's Grüneisen parameter by 3% or less in 18, and by 10 and 14% in the other two.", "The k-points can move a metal's low modes far: in our tests a denser mesh raised one by half in one metal, and made a large imaginary one real in another.", "The values leave out spin–orbit coupling.", "The remaining notes are on the crystal's structure and ground state.", "r²SCAN+rVV10 puts Cu's and Ag's filled d levels too high, so such a compound's gap is typically 0.6 to 1.1 eV too narrow, and can close."], "caution": "Some of these results are doubtful; see the notes after them.", "structure": {"cell": {"a": 5.894, "c": 11.236}, "sites": [["Ag", "2a", 0, 0, 0], ["Cu", "2b", 0, 0, 0.5], ["Hg", "2c", 0, 0.5, 0.25], ["Ge", "2d", 0, 0.5, 0.75], ["Se", "8g", 0.2117, 0.2559, 0.6209]], "relaxed_in": "r²SCAN+rVV10", "starting_structure": "a calculated one from the Open Quantum Materials Database"}, "values": {"highest_mode_slope_cm-1_per_GPa": 5.9, "highest_mode_gruneisen_parameter": 1.36, "least_gruneisen_parameter_of_modes_from_50_cm-1": 0.1, "modes": [{"frequency_cm-1": 20, "symmetry": "E", "allowed_in": "Raman and infrared", "gruneisen_parameter": null, "slope_cm-1_per_GPa": null, "kinetic_energy_and_motion": "Hg 42%, Se 25%, Ag 25%"}, {"frequency_cm-1": 41, "symmetry": "B", "allowed_in": "Raman and infrared", "gruneisen_parameter": null, "slope_cm-1_per_GPa": null, "kinetic_energy_and_motion": "Ag 56%, Se 17%, Cu 15%"}, {"frequency_cm-1": 42, "symmetry": "B", "allowed_in": "Raman and infrared", "gruneisen_parameter": null, "slope_cm-1_per_GPa": null, "kinetic_energy_and_motion": "Hg 51%, Se 21%, Ge 17%"}, {"frequency_cm-1": 73, "symmetry": "E", "allowed_in": "Raman and infrared", "gruneisen_parameter": 0.1, "slope_cm-1_per_GPa": 0.1, "kinetic_energy_and_motion": "Se 32%, Ag 23%, Cu 20%"}, {"frequency_cm-1": 120, "symmetry": "E", "allowed_in": "Raman and infrared", "gruneisen_parameter": 1.9, "slope_cm-1_per_GPa": 3.6, "kinetic_energy_and_motion": "Se 34%, Cu 24%, Hg 22%"}, {"frequency_cm-1": 131, "symmetry": "B", "allowed_in": "Raman and infrared", "gruneisen_parameter": 2.0, "slope_cm-1_per_GPa": 4.2, "kinetic_energy_and_motion": "Cu 40%, Se 30%, Ag 25%"}, {"frequency_cm-1": 160, "symmetry": "A", "allowed_in": "Raman", "gruneisen_parameter": 1.5, "slope_cm-1_per_GPa": 3.8, "kinetic_energy_and_motion": "Se 100%"}, {"frequency_cm-1": 161, "symmetry": "E", "allowed_in": "Raman and infrared", "gruneisen_parameter": 2.0, "slope_cm-1_per_GPa": 5.2, "kinetic_energy_and_motion": "Se 69%, Ag 23%"}, {"frequency_cm-1": 163, "symmetry": "B", "allowed_in": "Raman and infrared", "gruneisen_parameter": 1.2, "slope_cm-1_per_GPa": 3.2, "kinetic_energy_and_motion": "Se 81%"}, {"frequency_cm-1": 171, "symmetry": "A", "allowed_in": "Raman", "gruneisen_parameter": 1.67, "slope_cm-1_per_GPa": 4.7, "kinetic_energy_and_motion": "Se 100%"}, {"frequency_cm-1": 190, "symmetry": "E", "allowed_in": "Raman and infrared", "gruneisen_parameter": 2.43, "slope_cm-1_per_GPa": 7.5, "kinetic_energy_and_motion": "Se 55%, Cu 39%; stretches Cu–Se"}, {"frequency_cm-1": 196, "symmetry": "A", "allowed_in": "Raman", "gruneisen_parameter": 1.55, "slope_cm-1_per_GPa": 4.9, "kinetic_energy_and_motion": "Se 100%"}, {"frequency_cm-1": 205, "symmetry": "B", "allowed_in": "Raman and infrared", "gruneisen_parameter": 2.05, "slope_cm-1_per_GPa": 6.8, "kinetic_energy_and_motion": "Se 70%, Cu 26%; stretches Cu–Se"}, {"frequency_cm-1": 248, "symmetry": "E", "allowed_in": "Raman and infrared", "gruneisen_parameter": 1.48, "slope_cm-1_per_GPa": 6.0, "kinetic_energy_and_motion": "Ge 57%, Se 42%; stretches Ge–Se"}, {"frequency_cm-1": 265, "symmetry": "B", "allowed_in": "Raman and infrared", "gruneisen_parameter": 1.36, "slope_cm-1_per_GPa": 5.9, "kinetic_energy_and_motion": "Ge 60%, Se 39%; stretches Ge–Se"}], "bulk_modulus_GPa": 62, "percent_change_of_axes_for_1_percent_of_volume": {"a": 0.28, "c": 0.43}}, "ground_state": {"method": "r²SCAN+rVV10", "program": "dft", "energy_above_hull_meV_per_atom": 12, "magnetic_order": "none"}, "notes_on_the_results": {"notes": ["If it's really a metal, free electrons largely hide the infrared lines.", "A separate calculation of its harmonic spectrum, by frozen waves, found no imaginary mode at its own wavevectors."]}, "run_times": {"this_property": ["r²SCAN+rVV10 relaxation in a fixed cell, 5 runs (8 atoms, 432 k-points): from 10 s (1 step) to 29 s (2 steps) on 16 vCPUs (AMD EPYC), summing to 1.7 min.", "r²SCAN+rVV10 finite-difference Γ-point phonons with their ground state, 3 runs (8 atoms, 432 k-points): 8.5 to 8.6 min each on 16 vCPUs (AMD EPYC), summing to 26 min.", "Together these used 7.3 vCPU-hours."]}}